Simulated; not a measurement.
{"formula": "Ag2TeSe2S", "space_group": "Cc", "property": "Pockels effect", "method": {"name": "r²SCAN perturbation theory for χ⁽²⁾, the Raman tensors and the Born charges, and r²SCAN+rVV10 finite displacements for the vibrations at Γ, in a clamped cell at 0 K and at low optical frequency", "program": "The DFT code, with our own scripts for combining those by Veithen, Gonze and Ghosez's formula", "known_error": "In our tests on three crystals whose gaps in r²SCAN are under 1.5 eV, CdSe's r was 0.9 times the measured one, GaAs's 1.4 times, and CuCl's had the wrong sign."}, "notes": ["r is in Voigt's notation, with x along a, y along b and z normal to both. Symmetry gives the entries that aren't listed, and all change sign in the inverted crystal.", "Each largest value is over all polarisations of the light and directions of the field. The field's sense, which isn't given, is the one that makes r positive, and its parts' signs follow that.", "A field E changes the refractive index n by −n³rE/2.", "The electrons' and the ions' parts are given for the six largest entries only.", "The values leave out spin–orbit coupling.", "The remaining notes are on the crystal's structure and ground state.", "r²SCAN+rVV10 puts Cu's and Ag's filled d levels too high, so such a compound's gap is typically 0.6 to 1.1 eV too narrow, and can close."], "caution": "The crystal's structure or ground state is in some doubt; see the notes after the results.", "structure": {"cell": {"a": 6.983, "b": 11.809, "c": 7.485, "beta": 113.1}, "sites": [["Ag", "4a", 0, 0.0753, 0], ["Ag", "4a", 0.0238, 0.2635, 0.5099], ["Te", "4a", 0.4996, 0.0958, 0.4971], ["Se", "4a", 0.2488, 0.3889, 0.8168], ["Se", "4a", 0.2507, 0.0569, 0.7851], ["S", "4a", 0.2896, 0.2554, 0.3453]], "relaxed_in": "r²SCAN+rVV10", "starting_structure": "a calculated one from the Open Quantum Materials Database"}, "values": {"largest_r_pm_per_V": 27.9, "largest_n3r_pm_per_V": 1336, "largest_n3r_over_the_permittivity_along_the_field_pm_per_V": 61.0, "of_the_largest_r": {"light_polarised": "at θ = 27° from z and φ = 180° from x", "field": "at θ = 33° from z and φ = 180° from x", "electrons_part_pm_per_V": 11.3, "ions_part_pm_per_V": 16.5, "clamped_permittivity_along_the_field": 23.6, "vibrations_that_give_most": [{"frequency_cm-1": 161, "part_pm_per_V": 4.98, "kinetic_energy": "50% on Se, 28% on Ag and 13% on Te"}, {"frequency_cm-1": 174, "part_pm_per_V": 2.53, "kinetic_energy": "38% on Se, 29% on S, 19% on Te and 15% on Ag"}, {"frequency_cm-1": 84, "part_pm_per_V": 2.5, "kinetic_energy": "56% on Te, 17% on Se, 16% on Ag and 11% on S"}]}, "of_the_largest_n3r_over_the_permittivity": {"light_polarised": "at θ = 36° from z and φ = 180° from x", "field": "at θ = 9° from z and φ = 180° from x", "refractive_index": 3.653, "r_pm_per_V": 25.2, "electrons_part_pm_per_V": 10.3, "ions_part_pm_per_V": 15.0, "clamped_permittivity_along_the_field": 20.2, "vibrations_that_give_most": [{"frequency_cm-1": 161, "part_pm_per_V": 4.83, "kinetic_energy": "50% on Se, 28% on Ag and 13% on Te"}, {"frequency_cm-1": 40, "part_pm_per_V": 3.03, "kinetic_energy": "76% on Ag and 14% on Se"}]}, "r_pm_per_V": {"r33": -19.1, "r31": 12.6, "r23": -9.41, "r13": -9.4, "r53": 7.81, "r42": -7.24, "r51": -5.73, "r21": 2.48, "r11": 2.28, "r62": -2.27}, "electrons_parts_pm_per_V": {"r33": -4.19, "r31": 7.23, "r23": -0.98, "r13": -1.58, "r53": 6.38, "r42": -1.09}, "ions_parts_pm_per_V": {"r33": -14.9, "r31": 5.41, "r23": -8.42, "r13": -7.81, "r53": 1.43, "r42": -6.15}, "refractive_indices_for_light_polarised": {"at θ = 17° from z and φ = 0° from x": 3.506, "along b": 3.713, "at θ = 73° from z and φ = 180° from x": 3.75}}, "ground_state": {"method": "r²SCAN+rVV10", "program": "dft", "energy_above_hull_meV_per_atom": 3, "magnetic_order": "none"}, "notes_on_the_results": {"notes": ["The electrons' response keeps r²SCAN's own gap, which is about 0.8 eV on its k-mesh, though a mesh can miss the band edges. The cell is clamped, as above its acoustic resonances, so the part that a piezoelectric strain adds is left out.", "The product n³r is largest for about the same light and field as r.", "The remaining notes are on the crystal's structure and ground state.", "The crystal's relaxation moved far from the starting structure."]}, "run_times": {"this_property": ["r²SCAN DFPT Raman tensors and χ⁽²⁾ with their ground state (12 atoms, 48 k-points, 448-point k-mesh for the density and further k-points of its own for the field's response): 25 min on 16 vCPUs (Intel Xeon).", "r²SCAN+rVV10 finite-difference Γ-point phonons with their ground state (12 atoms, 135 k-points): 5.6 min on 16 vCPUs (AMD EPYC).", "r²SCAN DFPT permittivity and Born charges with their ground state (12 atoms, 135 k-points, further k-points of its own for the field's response): 2.6 min on 16 vCPUs (AMD EPYC).", "Together these used 8.8 vCPU-hours."]}}